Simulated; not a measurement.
{"material": "P2₁3 CoSi(100) on P6₃/mmc Zr₂InN(0001)", "family": "joints between two conductors", "design": {"substrate": "Zr2InN", "film": "CoSi", "fit": 1}, "method": "One abrupt interface between two stoichiometric slabs in vacuum, at 0 K, with the film strained to the substrate. Indices are on the axes of each space group's standard setting. Each crystal was relaxed beforehand in r²SCAN+rVV10 in VASP. The learned potential PET-MAD ranked its faces and endings, and with D3 chose the arrangement, and but for magnetic metals and some other magnets set the film's thinning and inner displacements and each slab's far face, which DFT holds as they are. r²SCAN+rVV10 in our DFT code (PAW, 480 eV, dipole correction) relaxed up to 6 Å on each side of the interface, and the same atoms of each slab alone, for up to three pairs of endings. The values are those of the pair with the highest work of separation less the cost of its two cuts, which is the potential's less what the bare slabs gain in DFT.", "check_against_measurements": {"summary": "The works were compared with published values for 30 pairs. The 6 pairs of solid elements, whose values rest on estimated surface energies, were 0.27 J/m² off (root mean square), but the 24 of a metal on a carbide, nitride or boride, mostly measured as liquid drops and then raised by 28% (the median by which the solid metals' calculated surface energies exceed their liquids' measured surface tensions), were 1.3 J/m² too high on average, and their differences hardly beat predicting none (1.15 against 1.26 J/m²). The work functions of 41 faces, nearly all of elements, were 0.31 eV off, and 0.11 eV too low on average. Works between other compounds, and the distance, are unchecked. About a fifth of the library was added after this comparison: most of its magnets, ordered alloys and semimetals, every crystal of over 24 atoms, and those with Pr, Nd or a noble gas.", "properties": {"work of separation": {"bar": "missed, with an error in a change of 1.18 J/m², against a bar of 0.45 and 1.44 for predicting no change", "least_change_taken_as_resolved": "1.45 J/m²"}, "contact potential": {"bar": "missed, with an error in a change of 0.41 eV, against a bar of 0.30 and 0.82 for predicting no change", "least_change_taken_as_resolved": "0.45 eV"}}}, "warnings": ["Nothing tests how far the two crystals would react in time, or whether this interface could be grown. Other faces, endings or oxygen contents can give very different values."], "substrate": {"formula": "Zr2InN", "space_group": "P6_3/mmc", "lattice_lengths_A": [3.285, 3.285, 14.876], "face": "(0001)", "cells_in_the_ending": 1, "outer_planes_before_relaxing": "Zr, N at 1.3 Å, Zr at 2.5 Å", "on_the_relaxed_bare_face": "each element's outermost atom lies at a depth of 0.0 Å for Zr, 1.2 Å for N and 4.9 Å for In", "bare_work_function_eV": 4.57}, "film": {"formula": "CoSi", "space_group": "P2_13", "lattice_lengths_A": [4.376, 4.376, 4.376], "face": "(100)", "cells_in_the_ending": 1, "outer_planes_before_relaxing": "CoSi, CoSi at 0.9 Å, CoSi at 2.2 Å", "on_the_relaxed_bare_face": "each element's outermost atom lies at a depth of 0.0 Å for Si and 0.1 Å for Co", "note": "The lattice lengths are the unstrained crystal's, and the bare levels the strained film's.", "bare_work_function_eV": 4.55}, "fit": "6 cells of CoSi(100) on 12 of Zr₂InN(0001), with [012] along [11-20], in 112.2 Å² and 240 atoms; the film is strained by +2.2% and −4.5% in the plane and +1.1% along its normal", "values": {"work_of_separation_J_per_m2": 4.3, "shortest_distance_across_A": 2.36, "contact_potential_eV": -0.03}, "standard_errors": {}, "definitions": {"work_of_separation_J_per_m2": "The energy to part the interface into two relaxed slabs, with the film still strained.", "shortest_distance_across_A": "The shortest distance between an atom of the substrate and one of the film.", "contact_potential_eV": "The film's work function less the substrate's, on the bare faces that join."}, "search": ["the learned potential PET-MAD, with D3's dispersion, relaxed 32 placings of 2 pairs of endings, and has a work of separation of 4.47 J/m² for this one", "Zr₂InN ends, before relaxing and in one cell of its face, in Zr, N at 1.3 Å, Zr at 2.5 Å", "CoSi ends, before relaxing and in one cell of its face, in CoSi, CoSi at 0.9 Å, CoSi at 2.2 Å", "CoSi is chiral, and the search may have laid it in either hand"], "other_endings": [], "bonding": "shortest distance across 2.36 Å (Co–Zr, the film's atom first); contacts within 1.17 times their covalent radii and 0.7 Å of both atoms' shortest: Co–Zr 15.2 per nm² at 2.36–3.31 Å, Si–Zr 19.6 per nm² at 2.52–3.34 Å", "structure": {"cell_A": [[-9.856, 0.0, 0.0], [3.285, -11.381, 0.0], [0.0, 0.0, 40.32]], "symbols": "In Zr N Zr In Zr N Zr In Zr N Zr In Zr N Zr In Zr N Zr In Zr N Zr In Zr N Zr In Zr N Zr In Zr N Zr In Zr N Zr In Zr N Zr In Zr N Zr In Zr N Zr In Zr N Zr In Zr N Zr In Zr N Zr In Zr N Zr In Zr N Zr In Zr N Zr In Zr N Zr In Zr N Zr In Zr N Zr In Zr N Zr In Zr N Zr Co Si Si Co Co Si Si Co Co Si Si Co Co Si Si Co Co Si Si Co Co Si Si Co Co Si Si Co Co Si Si Co Co Si Si Co Co Si Si Co Co Si Si Co Co Si Si Co Co Si Si Co Co Si Si Co Co Si Si Co Co Si Si Co Co Si Si Co Co Si Si Co Co Si Si Co Co Si Si Co Co Si Si Co Co Si Si Co Co Si Si Co Co Si Si Co Co Si Si Co Co Si Si Co Co Si Si Co Co Si Si Co Co Si Si Co Co Si Si Co Co Si Si Co Co Si Si Co Co Si Si Co Co Si Si Co Co Si Si Co Co Si Si Co", "substrate_atoms": 96, "positions_from_the_learned_potential_A": [[-4.93, -6.65, 6.98], [-3.29, -7.59, 9.48], [-4.93, -8.54, 10.7], [-4.93, -6.64, 11.97], [-3.29, -7.59, 14.44], [-4.89, -6.66, 16.88], [-4.9, -8.56, 18.12], [-3.29, -7.57, 19.48], [-6.58, -3.8, 6.98], [-4.93, -4.74, 9.48], [-6.57, -5.69, 10.7], [-6.57, -3.79, 11.97], [-4.93, -4.74, 14.44], [-6.57, -3.8, 16.91], [-6.54, -5.71, 18.12], [-4.84, -4.76, 19.3], [-8.22, -0.96, 6.98], [-6.57, -1.9, 9.48], [-8.21, -2.85, 10.7], [-8.21, -0.95, 11.97], [-6.57, -1.9, 14.44], [-8.2, -0.97, 16.89], [-8.19, -2.86, 18.21], [-6.54, -1.98, 19.52], [-1.65, -6.65, 6.98], [-0.0, -7.59, 9.48], [-1.64, -8.54, 10.7], [-1.64, -6.64, 11.97], [0.0, -7.59, 14.44], [-1.61, -6.65, 16.92], [-1.66, -8.52, 18.2], [-0.01, -7.56, 19.6], [-3.29, -3.8, 6.98], [-1.65, -4.74, 9.48], [-3.29, -5.69, 10.7], [-3.29, -3.79, 11.97], [-1.64, -4.74, 14.44], [-3.26, -3.8, 16.84], [-3.22, -5.71, 18.1], [-1.61, -4.66, 19.33], [-4.93, -0.96, 6.98], [-3.29, -1.9, 9.48], [-4.93, -2.85, 10.7], [-4.93, -0.95, 11.97], [-3.29, -1.9, 14.44], [-4.98, -0.92, 16.9], [-4.91, -2.83, 18.09], [-3.27, -1.86, 19.26], [-3.29, -9.5, 6.98], [-1.65, -10.43, 9.48], [-6.57, -0.0, 10.7], [-3.29, -9.48, 11.97], [-1.64, -10.43, 14.44], [-3.29, -9.48, 16.91], [-6.6, -0.0, 18.17], [-1.75, -10.39, 19.57], [1.64, -6.65, 6.98], [-6.57, -7.59, 9.48], [1.64, -8.54, 10.7], [1.64, -6.64, 11.97], [-6.57, -7.59, 14.44], [1.63, -6.64, 16.94], [1.6, -8.55, 18.14], [-6.53, -7.63, 19.32], [-0.0, -3.8, 6.98], [-8.22, -4.74, 9.48], [-0.0, -5.69, 10.7], [0.0, -3.79, 11.97], [-8.21, -4.74, 14.44], [0.05, -3.82, 16.89], [0.03, -5.69, 18.21], [-8.08, -4.74, 19.55], [-1.65, -0.96, 6.98], [-0.0, -1.9, 9.48], [-1.64, -2.85, 10.7], [-1.64, -0.95, 11.97], [0.0, -1.9, 14.44], [-1.64, -0.95, 16.83], [-1.63, -2.84, 18.04], [-0.04, -1.89, 19.25], [-0.0, -9.5, 6.98], [1.64, -10.43, 9.48], [-3.29, -0.0, 10.7], [0.0, -9.48, 11.97], [1.64, -10.43, 14.44], [-0.05, -9.45, 16.92], [-0.06, -11.36, 18.03], [1.56, -10.48, 19.31], [-6.58, -9.5, 6.98], [-4.93, -10.43, 9.48], [-0.0, -0.0, 10.7], [-6.57, -9.48, 11.97], [-4.93, -10.43, 14.44], [-6.58, -9.49, 16.87], [3.25, -11.38, 18.08], [-5.0, -10.47, 19.34], [-0.07, -0.43, 33.27], [-1.87, -1.95, 33.34], [1.31, -10.85, 32.65], [-0.0, -2.91, 32.42], [-1.48, -1.15, 31.14], [-1.84, -3.47, 31.17], [0.46, -2.15, 30.33], [-3.68, -2.5, 30.24], [-0.06, -0.44, 28.98], [-1.88, -1.91, 28.95], [1.3, -10.82, 28.12], [-0.03, -2.88, 28.07], [-1.46, -1.15, 26.78], [-1.84, -3.47, 26.74], [0.46, -2.15, 25.92], [-3.68, -2.5, 25.86], [-0.06, -0.45, 24.58], [-1.88, -1.91, 24.51], [1.31, -10.82, 23.69], [-0.06, -2.89, 23.69], [-1.43, -1.14, 22.28], [-1.84, -3.45, 22.09], [0.58, -2.14, 21.69], [-3.83, -2.6, 21.51], [1.57, -6.12, 33.27], [-0.23, -7.64, 33.34], [-0.34, -5.16, 32.65], [1.64, -8.6, 32.42], [0.16, -6.84, 31.14], [-0.2, -9.17, 31.17], [2.1, -7.84, 30.33], [-2.04, -8.19, 30.24], [1.59, -6.13, 28.98], [-0.23, -7.6, 28.95], [-0.35, -5.12, 28.12], [1.62, -8.57, 28.07], [0.18, -6.84, 26.78], [-0.19, -9.16, 26.74], [2.11, -7.85, 25.93], [-2.05, -8.19, 25.88], [1.59, -6.13, 24.62], [-0.24, -7.62, 24.58], [-0.38, -5.12, 23.73], [1.62, -8.55, 23.73], [0.18, -6.85, 22.5], [-0.12, -9.19, 22.21], [2.06, -7.7, 21.6], [-1.98, -8.23, 21.64], [-2.26, -4.22, 33.27], [-4.06, -5.74, 33.34], [-4.17, -3.26, 32.65], [-2.19, -6.7, 32.42], [-3.67, -4.94, 31.14], [-4.03, -7.27, 31.17], [-1.73, -5.94, 30.33], [-5.87, -6.3, 30.24], [-2.25, -4.24, 28.98], [-4.07, -5.7, 28.95], [-4.18, -3.23, 28.12], [-2.22, -6.68, 28.07], [-3.66, -4.94, 26.78], [-4.03, -7.26, 26.74], [-1.73, -5.95, 25.93], [-5.88, -6.3, 25.87], [-2.26, -4.24, 24.6], [-4.08, -5.7, 24.52], [-4.18, -3.26, 23.72], [-2.23, -6.67, 23.71], [-3.65, -4.97, 22.31], [-4.02, -7.24, 22.28], [-1.7, -6.04, 21.55], [-5.92, -6.24, 21.48], [-6.09, -2.32, 33.27], [-7.89, -3.84, 33.34], [-8.0, -1.36, 32.65], [-6.02, -4.8, 32.42], [-7.5, -3.04, 31.14], [-7.87, -5.37, 31.17], [-5.56, -4.05, 30.33], [0.15, -4.4, 30.24], [-6.08, -2.34, 28.98], [-7.9, -3.81, 28.95], [-8.01, -1.33, 28.12], [-6.05, -4.78, 28.07], [-7.49, -3.05, 26.78], [-7.86, -5.37, 26.74], [-5.56, -4.06, 25.93], [0.13, -4.4, 25.87], [-6.06, -2.34, 24.61], [-7.91, -3.81, 24.59], [-7.99, -1.29, 23.74], [-6.05, -4.78, 23.72], [-7.48, -3.03, 22.5], [-7.87, -5.34, 22.37], [-5.7, -3.97, 21.57], [0.11, -4.41, 21.5], [-0.62, -9.91, 33.27], [-5.7, -0.05, 33.34], [-2.53, -8.95, 32.65], [-3.83, -1.01, 32.42], [-2.03, -10.63, 31.14], [-5.68, -1.58, 31.17], [-3.37, -0.25, 30.33], [-7.51, -0.6, 30.24], [-0.6, -9.93, 28.98], [-5.71, -0.01, 28.95], [-2.54, -8.92, 28.12], [-3.86, -0.99, 28.07], [-2.01, -10.63, 26.78], [-5.67, -1.57, 26.74], [-3.36, -0.27, 25.92], [-7.52, -0.6, 25.87], [-0.57, -9.94, 24.61], [-5.69, -0.03, 24.56], [-2.52, -8.92, 23.77], [-3.83, -1.0, 23.67], [-1.94, -10.64, 22.47], [-5.64, -1.52, 22.28], [-3.36, -0.22, 21.47], [-7.49, -0.55, 21.5], [-4.45, -8.01, 33.27], [-6.25, -9.53, 33.34], [-6.36, -7.05, 32.65], [-4.38, -10.5, 32.42], [-5.86, -8.73, 31.14], [-6.22, -11.06, 31.17], [-3.92, -9.74, 30.33], [1.79, -10.09, 30.24], [-4.44, -8.03, 28.98], [-6.26, -9.5, 28.95], [-6.37, -7.02, 28.12], [-4.41, -10.47, 28.07], [-5.85, -8.74, 26.78], [-6.22, -11.06, 26.74], [-3.92, -9.74, 25.92], [1.79, -10.09, 25.86], [-4.44, -8.03, 24.59], [-6.26, -9.5, 24.5], [-6.36, -7.03, 23.71], [-4.4, -10.45, 23.67], [-5.79, -8.71, 22.33], [-6.15, -11.04, 22.14], [-3.75, -9.64, 21.53], [1.89, -9.95, 21.61]], "relaxed_positions_A": [[-4.93, -6.65, 6.98], [-3.29, -7.59, 9.48], [-4.93, -8.54, 10.7], [-4.93, -6.64, 11.97], [-3.29, -7.59, 14.44], [-4.89, -6.66, 16.89], [-4.91, -8.55, 18.12], [-3.3, -7.57, 19.49], [-6.58, -3.8, 6.98], [-4.93, -4.74, 9.48], [-6.57, -5.69, 10.7], [-6.57, -3.79, 11.97], [-4.93, -4.74, 14.44], [-6.55, -3.8, 16.91], [-6.54, -5.71, 18.12], [-4.84, -4.76, 19.32], [-8.22, -0.96, 6.98], [-6.57, -1.9, 9.48], [-8.21, -2.85, 10.7], [-8.21, -0.95, 11.97], [-6.57, -1.9, 14.44], [-8.19, -0.96, 16.9], [-8.17, -2.87, 18.23], [-6.53, -1.97, 19.54], [-1.65, -6.65, 6.98], [-0.0, -7.59, 9.48], [-1.64, -8.54, 10.7], [-1.64, -6.64, 11.97], [0.0, -7.59, 14.44], [-1.62, -6.64, 16.94], [-1.67, -8.52, 18.2], [-0.01, -7.56, 19.61], [-3.29, -3.8, 6.98], [-1.65, -4.74, 9.48], [-3.29, -5.69, 10.7], [-3.29, -3.79, 11.97], [-1.64, -4.74, 14.44], [-3.25, -3.79, 16.85], [-3.22, -5.7, 18.12], [-1.61, -4.66, 19.35], [-4.93, -0.96, 6.98], [-3.29, -1.9, 9.48], [-4.93, -2.85, 10.7], [-4.93, -0.95, 11.97], [-3.29, -1.9, 14.44], [-4.98, -0.93, 16.91], [-4.92, -2.84, 18.09], [-3.28, -1.85, 19.27], [-3.29, -9.5, 6.98], [-1.65, -10.43, 9.48], [-6.57, -0.0, 10.7], [-3.29, -9.48, 11.97], [-1.64, -10.43, 14.44], [-3.29, -9.48, 16.92], [-6.59, -0.0, 18.17], [-1.75, -10.37, 19.58], [1.64, -6.65, 6.98], [-6.57, -7.59, 9.48], [1.64, -8.54, 10.7], [1.64, -6.64, 11.97], [-6.57, -7.59, 14.44], [1.64, -6.63, 16.93], [1.59, -8.54, 18.13], [-6.53, -7.61, 19.33], [-0.0, -3.8, 6.98], [-8.22, -4.74, 9.48], [-0.0, -5.69, 10.7], [0.0, -3.79, 11.97], [-8.21, -4.74, 14.44], [0.06, -3.82, 16.91], [0.04, -5.69, 18.2], [-8.08, -4.77, 19.58], [-1.65, -0.96, 6.98], [-0.0, -1.9, 9.48], [-1.64, -2.85, 10.7], [-1.64, -0.95, 11.97], [0.0, -1.9, 14.44], [-1.63, -0.95, 16.86], [-1.62, -2.84, 18.07], [-0.01, -1.89, 19.3], [-0.0, -9.5, 6.98], [1.64, -10.43, 9.48], [-3.29, -0.0, 10.7], [0.0, -9.48, 11.97], [1.64, -10.43, 14.44], [-0.05, -9.44, 16.94], [-0.08, -11.34, 18.0], [1.56, -10.47, 19.31], [-6.58, -9.5, 6.98], [-4.93, -10.43, 9.48], [-0.0, -0.0, 10.7], [-6.57, -9.48, 11.97], [-4.93, -10.43, 14.44], [-6.58, -9.49, 16.87], [3.26, -11.37, 18.09], [-5.0, -10.46, 19.35], [-0.08, -0.42, 33.34], [-1.87, -1.95, 33.4], [1.3, -10.84, 32.72], [-0.01, -2.91, 32.48], [-1.48, -1.15, 31.2], [-1.85, -3.47, 31.24], [0.46, -2.15, 30.39], [-3.69, -2.5, 30.31], [-0.06, -0.44, 29.05], [-1.88, -1.91, 29.02], [1.29, -10.81, 28.19], [-0.03, -2.88, 28.14], [-1.47, -1.15, 26.84], [-1.84, -3.47, 26.81], [0.45, -2.15, 25.99], [-3.7, -2.5, 25.91], [-0.07, -0.45, 24.61], [-1.89, -1.9, 24.56], [1.32, -10.81, 23.72], [-0.06, -2.89, 23.74], [-1.47, -1.12, 22.28], [-1.85, -3.46, 22.17], [0.53, -2.12, 21.75], [-3.83, -2.58, 21.51], [1.57, -6.11, 33.34], [-0.23, -7.64, 33.4], [-0.34, -5.15, 32.72], [1.64, -8.6, 32.48], [0.16, -6.84, 31.2], [-0.21, -9.16, 31.24], [2.1, -7.84, 30.39], [-2.04, -8.19, 30.31], [1.58, -6.13, 29.05], [-0.24, -7.6, 29.02], [-0.35, -5.12, 28.19], [1.61, -8.57, 28.14], [0.17, -6.84, 26.84], [-0.2, -9.16, 26.81], [2.11, -7.86, 25.99], [-2.07, -8.2, 25.93], [1.58, -6.13, 24.66], [-0.24, -7.63, 24.62], [-0.37, -5.11, 23.78], [1.63, -8.54, 23.76], [0.18, -6.83, 22.51], [-0.13, -9.18, 22.25], [2.06, -7.67, 21.62], [-1.99, -8.21, 21.65], [-2.27, -4.22, 33.34], [-4.06, -5.74, 33.4], [-4.17, -3.26, 32.72], [-2.2, -6.7, 32.48], [-3.67, -4.94, 31.2], [-4.04, -7.27, 31.24], [-1.74, -5.94, 30.39], [-5.88, -6.29, 30.31], [-2.25, -4.23, 29.05], [-4.07, -5.7, 29.02], [-4.19, -3.23, 28.19], [-2.22, -6.68, 28.14], [-3.66, -4.94, 26.84], [-4.03, -7.26, 26.81], [-1.74, -5.95, 25.99], [-5.89, -6.3, 25.92], [-2.27, -4.24, 24.63], [-4.08, -5.72, 24.58], [-4.19, -3.25, 23.77], [-2.21, -6.67, 23.74], [-3.66, -4.96, 22.37], [-4.02, -7.23, 22.32], [-1.73, -6.02, 21.58], [-5.91, -6.23, 21.49], [-6.1, -2.32, 33.34], [-7.9, -3.84, 33.4], [-8.01, -1.36, 32.72], [-6.03, -4.8, 32.48], [-7.51, -3.04, 31.2], [-7.87, -5.37, 31.24], [-5.57, -4.04, 30.39], [0.15, -4.4, 30.31], [-6.08, -2.34, 29.05], [-7.9, -3.81, 29.02], [-8.02, -1.33, 28.19], [-6.06, -4.78, 28.14], [-7.49, -3.04, 26.84], [-7.87, -5.36, 26.81], [-5.57, -4.06, 25.99], [0.12, -4.4, 25.93], [-6.08, -2.34, 24.64], [-7.91, -3.81, 24.64], [-8.0, -1.29, 23.79], [-6.05, -4.78, 23.75], [-7.51, -3.03, 22.51], [-7.88, -5.34, 22.41], [-5.71, -3.96, 21.61], [0.11, -4.38, 21.51], [-0.62, -9.91, 33.34], [-5.71, -0.05, 33.4], [-2.53, -8.95, 32.72], [-3.84, -1.01, 32.48], [-2.03, -10.63, 31.2], [-5.68, -1.58, 31.24], [-3.38, -0.25, 30.39], [-7.52, -0.6, 30.31], [-0.61, -9.92, 29.05], [-5.71, -0.01, 29.02], [-2.54, -8.92, 28.19], [-3.87, -0.99, 28.14], [-2.02, -10.63, 26.84], [-5.68, -1.57, 26.81], [-3.37, -0.27, 25.98], [-7.54, -0.6, 25.93], [-0.58, -9.96, 24.64], [-5.7, -0.03, 24.6], [-2.52, -8.92, 23.8], [-3.83, -1.01, 23.67], [-1.95, -10.63, 22.49], [-5.67, -1.52, 22.32], [-3.38, -0.21, 21.47], [-7.53, -0.54, 21.5], [-4.46, -8.01, 33.34], [-6.25, -9.53, 33.4], [-6.36, -7.05, 32.72], [-4.39, -10.49, 32.48], [-5.87, -8.73, 31.2], [-6.23, -11.06, 31.24], [-3.93, -9.74, 30.39], [1.79, -10.09, 30.31], [-4.44, -8.03, 29.05], [-6.26, -9.5, 29.02], [-6.38, -7.02, 28.19], [-4.41, -10.47, 28.14], [-5.85, -8.73, 26.84], [-6.22, -11.06, 26.81], [-3.93, -9.75, 25.98], [1.78, -10.1, 25.91], [-4.45, -8.05, 24.62], [-6.26, -9.51, 24.55], [-6.37, -7.02, 23.75], [-4.39, -10.45, 23.69], [-5.79, -8.7, 22.36], [-6.18, -11.01, 22.2], [-3.77, -9.63, 21.54], [1.88, -9.92, 21.58]], "largest_force_eV_per_A": 0.014}, "run_times": ["structure search with the learned potential PET-MAD and D3 (240 atoms): 425 s on 16 vCPUs (AMD EPYC).", "r²SCAN+rVV10 relaxation of a slab in our DFT code, 3 runs (96 to 240 atoms): 85 to 615 s each on 16 vCPUs (AMD EPYC, Intel Xeon).", "r²SCAN+rVV10 single point of a slab in our DFT code (240 atoms): 471 s on 60 vCPUs (AMD EPYC).", "r²SCAN+rVV10 single point of a slab in our DFT code, 2 runs (96 to 144 atoms): 115 to 181 s each on 16 vCPUs (AMD EPYC)."]}